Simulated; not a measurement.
{"material": "amorphous Ba₃₄Zr₈Te₅₈ oxide", "nominal_atomic_percent": {"Ba": 12.78, "O": 62.41, "Te": 21.8, "Zr": 3.01}, "how_its_cells_were_made": "The learned potential PET-MAD-S 1.6 cooled 6 melts of about 101 atoms (starting temperature 3400 to 3800 K) at 74 to 84 K/ps, with its pressure corrected to DFT's, to 45% of their starting temperature, and then to 300 K in a few ps. VASP, in r²SCAN+rVV10 without spin, then relaxed each glass's atoms and volume at 0 K. Springs kept the hot anions from pairing. So fast a quench leaves more disorder than a real glass has, and the composition may really crystallise or unmix.", "cell": "Number 6 of 6. One cell's values scatter about the glass's.", "atoms_in_the_cell": {"Ba": 13, "O": 63, "Te": 22, "Zr": 3}, "structure": {"method": "A learned potential's quench, last relaxed in r²SCAN+rVV10 by our DFT code.", "cubic_cell_side_angstrom": 12.309, "positions_angstrom": {"Ba": [[7.07, 5.16, 0.02], [8.35, 7.53, 8.88], [4.39, 7.85, 9.74], [0.5, 1.79, 0.54], [2.84, 2.23, 5.13], [5.08, 8.18, 2.81], [6.3, 3.91, 3.79], [9.14, 1.53, 2.78], [1.32, 6.33, 3.88], [8.85, 6.82, 4.87], [10.66, 7.89, 0.52], [2.94, 9.84, 6.29], [10.1, 12.25, 7.64]], "O": [[0.77, 7.94, 5.93], [0.28, 8.53, 2.22], [4.91, 5.0, 10.64], [11.27, 2.22, 4.38], [5.88, 6.9, 7.81], [8.49, 8.83, 6.61], [10.72, 3.86, 8.9], [6.57, 3.7, 6.94], [2.65, 8.87, 3.58], [3.7, 2.42, 10.62], [10.66, 6.41, 10.19], [1.7, 8.52, 8.64], [0.03, 5.77, 1.35], [9.69, 5.43, 0.24], [2.55, 1.9, 7.93], [5.47, 5.82, 1.93], [4.86, 0.59, 8.65], [6.58, 9.34, 9.88], [2.14, 3.85, 0.66], [12.2, 4.12, 11.42], [10.05, 10.95, 9.91], [1.32, 0.89, 3.5], [11.2, 12.25, 2.66], [0.94, 1.34, 9.93], [8.12, 2.25, 5.13], [11.1, 7.99, 8.0], [5.2, 3.32, 1.1], [5.02, 10.93, 2.19], [0.53, 10.52, 4.34], [0.92, 3.97, 5.7], [9.81, 8.61, 3.04], [11.05, 5.07, 4.4], [6.37, 6.21, 5.01], [4.98, 10.18, 8.06], [8.75, 11.3, 5.29], [7.49, 8.76, 1.57], [4.06, 7.57, 5.67], [12.27, 8.37, 10.61], [10.22, 0.72, 11.84], [7.01, 1.24, 1.33], [7.58, 11.23, 7.75], [8.34, 4.79, 9.64], [2.41, 11.21, 8.73], [4.54, 11.47, 10.88], [3.44, 4.44, 3.61], [5.15, 8.8, 12.19], [9.03, 3.0, 11.68], [2.46, 9.51, 10.97], [6.4, 2.53, 11.01], [8.77, 1.59, 9.26], [9.24, 5.64, 7.14], [4.58, 1.32, 2.69], [7.76, 7.69, 11.51], [9.6, 10.3, 0.32], [0.01, 10.41, 7.31], [10.9, 3.23, 1.7], [2.26, 12.19, 11.7], [2.63, 6.35, 1.23], [8.47, 4.3, 2.53], [3.77, 11.73, 4.66], [5.4, 1.79, 5.28], [7.32, 9.19, 4.1], [12.11, 1.67, 7.29]], "Te": [[8.31, 1.4, 11.03], [1.38, 9.91, 2.72], [3.39, 10.73, 12.15], [10.23, 4.89, 2.07], [6.85, 1.91, 6.47], [5.04, 6.13, 6.33], [1.14, 10.07, 9.54], [6.96, 9.34, 11.87], [11.4, 3.65, 5.62], [0.86, 2.59, 8.51], [5.12, 3.35, 9.81], [6.1, 11.24, 9.08], [5.26, 1.48, 0.82], [8.5, 9.87, 2.75], [5.27, 12.06, 3.65], [7.4, 10.22, 6.01], [1.3, 5.43, 0.03], [11.63, 8.97, 6.33], [8.97, 4.03, 8.03], [12.1, 0.21, 4.26], [12.21, 7.05, 9.29], [10.79, 11.24, 11.56]], "Zr": [[10.34, 4.41, 10.85], [3.82, 4.79, 1.76], [3.12, 0.64, 9.62]]}}, "density": {"method": "The volume that VASP's r²SCAN+rVV10 gave after the learned potential's quench.", "known_error": "It was 4% from the measured density (root mean square) in 45 oxide glasses and dense films.", "g_per_cm3": 5.23}, "thermal_conductivity": {"method": "Calculated by the harmonic theory of Allen and Feldman, in r²SCAN+rVV10 without spin, by our plane-wave PAW DFT code. That relaxed the cell's atoms again at its volume, to 0.003 eV/Å, and found its force constants by perturbation theory, at 500 eV and Γ. They were interpolated to 4×4×4 wavevectors, with the long-ranged forces of the Born charges. A mode's diffusivity sums its couplings to the others by the heat flux, and we gave that sum's delta function a Gaussian's standard deviation of 0.74 meV, which is four spacings of the lower half of the modes. The modes have Bose–Einstein statistics, and the structure is frozen at every temperature. Anharmonicity, the long free paths of sound waves, any electrons' heat and a film's interfaces are left out.", "known_error": "It usually reads low, and it failed its check on films. For about 55 bulk oxide glasses at room temperature, it gave a median 0.8 of the measured value, and 0.65 to 1.1 for eight in ten. About a quarter of those were measured as diffusivities, which we multiplied by our own heat capacities. For 19 oxide and nitride films the median was 0.8 too, but that range was 0.5 to 1.6, and it predicted the changes between one laboratory's films no better than assuming none. In–Zn and In–Ga–Zn oxides read 0.45 to 0.75, and no oxide of Hf or Zr could be checked. Other temperatures are nearly unchecked, and the cold values can be much lower still, as Si₃N₄'s was at 100 K.", "cautions": ["Some of these results are doubtful; see the notes after them."], "at_300_k_w_per_m_k": 0.396, "along_x_y_and_z_at_300_k_w_per_m_k": [0.416, 0.37, 0.404], "by_temperature_w_per_m_k": {"100 K": 0.275, "150 K": 0.324, "200 K": 0.357, "250 K": 0.38, "300 K": 0.396, "400 K": 0.418, "500 K": 0.43, "600 K": 0.438}, "notes_on_the_results": {"cautions": ["In this cell, some interpolated modes away from Γ are imaginary, and are left out."]}}, "dielectric_response": {"method": "Perturbation theory in r²SCAN+rVV10 by our DFT code, on a shifted 2×2×2 mesh, with the ions' part from the harmonic modes at Γ. One soft mode can dominate that part in a cell.", "known_error": "These weren't themselves checked against measurements. In 356 oxide cells both constants were a median 2% above those of a method in VASP, whose static constant erred by about 25% against measured oxides. That one was 1.6 to 1.8 times too high for five of nine films with much La or Zr, and only 0.4 to 0.6 of the four highest measured constants, those of Nb₂O₅, SrTa₂O₆, LaLuO₃ and a bismuth borate.", "electronic_dielectric_constant": 3.74, "static_dielectric_constant": 36.9, "mean_born_charges_e": {"Ba": 2.82, "O": -2.01, "Te": 3.42, "Zr": 4.79}}, "run_times": ["r²SCAN+rVV10 relaxation, perturbation theory with a field and Allen–Feldman sums in our DFT code (101 atoms): 835 s on 16 vCPUs (AMD EPYC)."]}